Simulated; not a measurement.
{"formula": "ZnBeTe2", "space_group": "Pmn2_1", "property": "point defect", "of": {"defect": "Zn vacancy"}, "method": {"name": "HSE06 supercell at one k-point, with the atoms held where r²SCAN+rVV10 left them after a search in PBEsol, and corrected for its size", "program": "VASP 6.6.1, with our DFT code for the band gap and the permittivities, and pydefect 0.10.1 for the correction", "known_error": "This sort of defect wasn't checked systematically, but donors' levels deeper than 0.1 eV were 0.3 eV from measured ones on average, and anion vacancies' 0.5 eV; it binds localised holes less deeply than our study in r²SCAN, by up to 2 eV in the widest gaps."}, "notes": ["Charges from +4 to −2 were calculated, in a supercell of 48 atoms whose images lie 9.9 Å apart. There, at one mean-value k-point, away from Γ, VASP relaxed 32 defect structures with PBEsol, and then, with r²SCAN+rVV10, the best at each charge that the defect held. A relaxation stops, often at its first step in the second functional, once it is predicted to gain under 4 meV more in the first or 8 meV in the second, and that gain is counted. One that runs out of steps may have up to 50 meV left. The size correction (after Kumagai and Oba) uses a static permittivity of 9.0 to 9.3 by axis.", "At a charge of 0 or above, the vacancy's holes can bond the anions around it in many ways. So further starting structures brought those anions together, or moved one towards the empty site. The most promising new structures, if any, were also relaxed in r²SCAN+rVV10, and count where it finds them clearly lower. A still lower one isn't ruled out.", "The remaining notes are on the crystal's structure and ground state.", "The gap in r²SCAN+rVV10 is typically 20 to 30% too narrow, by our tests.", "With spin–orbit coupling a gap in r²SCAN+rVV10 is usually too narrow, so it needn't be nearer the real one than the gap without."], "caution": "Some of these results are doubtful; see the notes after them.", "values": {"host_band_gap_eV": 2.57, "stable_charges": [0, -1, -2], "further_charges_may_be_stable": true, "transition_levels": [{"charges": "0/-1", "above_valence_band_eV": null, "below_conduction_band_eV": null}, {"charges": "-1/-2", "above_valence_band_eV": 0.55, "below_conduction_band_eV": 2.02}]}, "structure": {"cell": {"a": 4.121, "b": 7.19, "c": 6.796}, "sites": [["Zn", "2a", 0, 0.0901, 0], ["Be", "2a", 0, 0.4222, 0.4972], ["Te", "2a", 0, 0.1013, 0.3837], ["Te", "2a", 0, 0.4316, 0.8623]], "relaxed_in": "r²SCAN+rVV10", "starting_structure": "a calculated one from the Alexandria database"}, "ground_state": {"method": "r²SCAN+rVV10", "program": "our DFT code", "energy_above_hull_meV_per_atom": 24, "magnetic_order": "none"}, "notes_on_the_results": {"notes": ["VASP then ran HSE06 on three of the defect's structures and on the perfect cell, with the atoms held. Those are the states that were stable in r²SCAN or might become so, and the hybrid hasn't tested any other charge. The valence-band top is the perfect cell's highest level, moved by r²SCAN's step from its k-point to the true top, and the gap of 2.6 eV is HSE06's by our DFT code. These values leave out spin–orbit coupling, which narrows the ground state's gap by 0.25 eV.", "As the Fermi level rises through the gap, the defect's charge goes from 0 to −1, then −2. (0/−1) isn't settled: at a charge of 0, a further hole may well be held like the one before it, but this method can't show by how much. (−1/−2) lies 0.55 eV above the valence-band top and 2.02 eV below the conduction-band bottom. It isn't known whether the defect can turn positive.", "Counting from the valence-band top, the study from r²SCAN+rVV10's energies, in the same gap, has (0/−1) not settled; (−1/−2) at 0.65 eV. That study's energy at a charge of −1 isn't plain r²SCAN's, whose self-interaction tends to spread a carrier. The trapped hole's energy is taken from its orbital, as calculated in the same structure without that carrier.", "At a charge of −2, its 4 nearest Te (at first 2.60 to 2.63 Å away) move about 0.15 Å inwards. At a charge of −1, with one unpaired electron and 54% of the atoms' spin on two Te, its 4 nearest Te (at first 2.60 to 2.63 Å away) move about 0.15 Å inwards.", "At a charge of −1 a carrier has a wide orbital, which in so small a cell gains up to 0.11 eV too much by exchange with itself, so it may be bound that much less. With self-interaction taken out, the study in r²SCAN traps a hole 0.65 eV from the valence-band top, at a charge of −1. Methods can differ by half an eV or more on such a carrier, even on one structure.", "HSE06 often makes so wide a gap too narrow, by a few tenths of an eV or, in the widest, by over 2 eV, so levels may lie further from one edge or both than is given, and one just inside the true gap may be missed."]}, "run_times": {"this_property": ["Our DFT code, r²SCAN single point, 2 runs (8 atoms): 4 s (54 k-points) and 10 s (180 k-points) on 4 vCPUs (AMD EPYC).", "Our DFT code, r²SCAN single point with band energies, 4 runs (8 atoms, 54 k-points): from 6 s (bands at 7 k-points) to 14 s (bands at 78 k-points) on 4 vCPUs (AMD EPYC), summing to 34 s.", "Our DFT code, HSE06 single point with band energies (8 atoms, 54 k-points, bands at 3 k-points): 48 s on 16 vCPUs (AMD EPYC).", "Our DFT code, r²SCAN single point with band energies (8 atoms, 108 k-points, bands at 4 k-points): 16 s on 4 vCPUs (AMD EPYC).", "Our DFT code, r²SCAN DFPT Γ-point phonons, permittivity and Born charges with their ground state (8 atoms, 72 k-points, further k-points of its own for the field's response): 38 s on 16 vCPUs (AMD EPYC).", "pydefect, finite-size charge corrections, 33 runs: 2 to 4 s each on 4 vCPUs, summing to 72 s.", "Its runs, timed or not, include those on the perfect crystal, and the semilocal search for the defect's structures."]}}